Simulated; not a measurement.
{"material": "amorphous Sb₁₆Te₆₉Se₁₅", "family": "infrared chalcogenide glasses", "design": {"base": "Te", "second": "Se", "second_percent": 15, "third": "Sb", "third_percent": 16, "fourth": null, "fourth_percent": 0}, "nominal_atomic_percent": {"Sb": 16.0, "Se": 15.0, "Te": 69.0}, "method": "One cell of this glass, which learned potentials quenched from the melt and DFT then relaxed. One cell's values scatter about the glass's. The melts were cooled under a load, which was chosen to bring six trial glasses near their measured densities. So fast a quench leaves more disorder than a real glass has, and the composition may really crystallise or unmix. VASP then calculated the cells in r²SCAN+rVV10 at one k-point, without spin. A cell counts as relaxed if no force is over 0.15 eV/Å. A learned potential proposes how the ions follow a strain or a field, and directions in which it slides are pinned. That can leave one cell's modulus a fifth too high. The moduli are Voigt's averages, an upper bound. Neighbours are counted within 0.4 Å of the sum of their covalent radii but not across four-membered rings, and their means are over the atoms. The mean bond length averages each kind of bond's median. The formation energy is from the elements' crystals and molecules, whose runs had their own cutoff and k-meshes, with no correction. The electrons' responses are plain r²SCAN's. The spectrum is of independent electrons on a finer mesh, with the empty bands raised by HSE06's shift. Tauc's line is fitted where α is 100,000 to 400,000 per cm. The index is at 1550 nm, from that spectrum alone. The index leaves out the defects' absorption, below the Tauc gap or under 0.25 eV in r²SCAN. A nearly gapless cell's index can be a fifth from the others'.", "check_against_measurements": {"summary": "Against measurements on chalcogenide films and glasses, this method's mean error, and its root-mean-square error in a change, were: density 3% low and 4% (32 cases, and 1 with no value); Young's modulus 14% low and 20% (32 cases); index 7% high and 11% (18 cases); dielectric constant κ 4% high and 24% (8 cases, and 2 with no value); Tauc gap 22% low and 29% (27 cases). Over amorphous materials of all sorts, they were 1% high and 2% for 50 bond lengths, and 1% high and 13% for 53 coordination numbers. Between like materials the Tauc gap did no better than predicting no change. There were too few cases to judge dielectric constant κ. No formation energy or thermal conductivity was compared.", "properties": {"density": {"bar": "met", "least_change_taken_as_resolved": "10%"}, "Young's modulus": {"bar": "missed, with an error in a change of 20%, against a bar of 13% and 44% for predicting no change", "least_change_taken_as_resolved": "22%"}, "refractive index": {"bar": "missed, with an error in a change of 11%, against a bar of 3.5% and 22% for predicting no change", "least_change_taken_as_resolved": "13%"}, "mean bond length": {"bar": "missed, with an error in a change of 2.7% among films, against a bar of 2% and 22% for predicting no change", "least_change_taken_as_resolved": "4%"}, "mean coordination number": {"bar": "missed, with an error in a change of 13% (15% among films), against a bar of 10% and 69% for predicting no change", "least_change_taken_as_resolved": "17%"}}, "failed": {"Tauc gap, between like materials": "an error in a change of 29%, against a bar of 9% and 24% for predicting no change"}}, "atoms_in_the_cell": {"Sb": 16, "Se": 15, "Te": 69}, "density_g_per_cm3": 5.624, "youngs_modulus_gpa": 18.345, "mean_coordination": 2.46, "mean_bond_length_angstrom": 2.811, "formation_energy_ev_per_atom": 0.048, "bulk_modulus_gpa": 16.85, "shear_modulus_gpa": 6.957, "failures": [], "structure_from_the_learned_potential": {"cubic_cell_side_angstrom": 14.934, "positions_angstrom": {"Sb": [[5.83, 1.748, 5.514], [13.114, 9.744, 0.479], [4.695, 0.639, 10.582], [4.03, 2.188, 14.399], [7.782, 2.008, 13.34], [5.428, 11.55, 10.417], [13.365, 6.117, 1.592], [6.385, 6.337, 5.237], [8.212, 3.789, 7.746], [11.339, 9.332, 12.261], [0.726, 1.485, 12.065], [2.09, 1.551, 5.594], [7.545, 9.817, 7.801], [13.087, 7.787, 5.964], [4.572, 13.541, 3.893], [0.077, 2.273, 0.988]], "Se": [[13.907, 9.519, 12.86], [6.998, 1.493, 7.824], [6.937, 14.465, 4.281], [12.617, 9.744, 3.922], [11.443, 7.446, 0.042], [14.346, 0.312, 14.002], [7.871, 4.168, 5.176], [13.546, 5.358, 7.357], [6.508, 14.055, 12.392], [7.107, 9.792, 5.207], [10.624, 3.023, 6.273], [3.641, 2.058, 3.09], [4.093, 14.899, 6.462], [0.085, 8.099, 1.643], [3.786, 10.786, 12.368]], "Te": [[9.247, 4.502, 13.363], [3.856, 9.458, 4.044], [0.883, 4.583, 2.686], [12.722, 2.565, 7.675], [8.574, 12.145, 2.61], [14.558, 12.356, 0.996], [8.784, 13.002, 11.485], [3.864, 3.935, 6.782], [12.749, 3.921, 14.248], [1.786, 9.374, 8.983], [12.002, 14.76, 8.021], [0.828, 1.458, 8.247], [0.381, 5.424, 11.04], [4.057, 5.142, 4.229], [2.798, 2.736, 9.739], [3.137, 14.854, 12.867], [6.815, 3.026, 1.653], [4.789, 9.232, 8.945], [11.374, 11.605, 10.44], [8.086, 6.704, 10.179], [13.603, 11.754, 7.68], [1.681, 10.876, 2.892], [1.307, 11.901, 6.587], [9.995, 6.744, 8.138], [2.975, 11.553, 0.499], [3.997, 8.113, 0.736], [9.603, 9.74, 1.526], [0.759, 13.997, 4.752], [12.189, 13.363, 2.009], [2.017, 6.998, 7.509], [14.469, 3.396, 4.833], [3.425, 6.811, 11.644], [12.556, 2.106, 12.142], [11.77, 6.204, 3.906], [9.115, 8.376, 4.34], [10.477, 9.494, 7.632], [5.929, 5.514, 8.668], [0.866, 7.683, 5.129], [5.96, 6.586, 12.765], [7.454, 13.284, 0.237], [9.505, 0.729, 2.203], [10.128, 0.212, 5.956], [8.984, 4.703, 1.231], [12.919, 6.063, 9.719], [10.639, 3.56, 10.567], [2.233, 0.438, 1.659], [12.532, 12.136, 4.693], [6.2, 9.181, 13.842], [5.35, 3.348, 12.102], [13.49, 6.399, 13.047], [9.815, 12.302, 6.069], [12.763, 13.232, 12.271], [5.002, 5.351, 1.185], [10.641, 11.234, 14.221], [1.71, 3.71, 13.962], [14.404, 14.282, 10.259], [7.903, 10.28, 11.524], [7.451, 12.595, 7.895], [8.867, 1.394, 10.786], [9.93, 0.081, 14.46], [3.207, 13.362, 9.222], [11.187, 2.851, 2.505], [5.549, 11.578, 1.751], [13.358, 1.085, 3.537], [1.761, 12.016, 11.198], [1.951, 7.626, 13.935], [13.784, 9.208, 8.835], [4.45, 11.467, 5.854], [7.027, 7.143, 2.616]]}}, "structure_relaxed_by_dft": {"cubic_cell_side_angstrom": 15.218, "positions_angstrom": {"Sb": [[5.82, 1.994, 5.846], [13.152, 9.644, 0.655], [4.758, 0.915, 10.865], [4.128, 2.196, 14.87], [7.949, 2.386, 13.487], [5.796, 12.214, 10.84], [13.537, 6.017, 1.824], [6.265, 6.327, 5.408], [8.341, 3.811, 7.953], [11.526, 9.171, 12.635], [0.993, 1.02, 12.405], [2.106, 1.529, 5.706], [7.946, 10.394, 8.133], [13.37, 8.02, 5.969], [4.485, 13.844, 4.126], [0.037, 2.139, 0.778]], "Se": [[13.949, 9.804, 13.341], [7.139, 1.492, 8.011], [6.952, 14.459, 4.369], [12.447, 9.823, 4.017], [11.675, 7.391, 15.095], [14.542, 0.161, 14.299], [7.939, 4.269, 5.402], [13.932, 5.582, 7.442], [6.717, 14.672, 12.575], [7.222, 10.421, 5.603], [10.965, 3.067, 6.058], [3.425, 1.788, 3.221], [4.182, 15.206, 6.61], [15.052, 8.104, 1.639], [3.809, 10.918, 12.678]], "Te": [[9.267, 4.961, 13.48], [3.798, 9.736, 4.171], [0.84, 4.708, 2.543], [13.066, 2.534, 7.397], [8.162, 12.494, 2.683], [14.74, 12.315, 0.947], [9.282, 14.292, 11.884], [4.092, 3.973, 7.085], [13.027, 3.942, 14.408], [2.149, 9.755, 9.07], [12.258, 15.051, 7.695], [0.78, 1.27, 8.471], [0.495, 5.747, 11.156], [4.159, 4.948, 4.209], [2.464, 2.68, 10.131], [3.606, 15.055, 13.277], [7.049, 3.423, 1.61], [5.627, 9.626, 9.577], [11.367, 11.32, 10.615], [8.472, 6.709, 10.425], [13.786, 11.815, 7.818], [1.479, 11.226, 2.917], [1.38, 12.262, 6.781], [10.233, 6.4, 8.261], [2.764, 11.173, 0.353], [3.762, 8.533, 0.736], [9.373, 9.997, 1.425], [0.798, 14.289, 4.899], [12.506, 13.517, 2.074], [2.564, 7.432, 7.498], [14.751, 3.367, 4.713], [3.593, 6.955, 12.025], [13.239, 2.138, 12.142], [11.823, 6.545, 4.112], [8.965, 8.806, 4.45], [11.144, 8.949, 7.538], [6.232, 5.427, 8.986], [1.533, 8.417, 5.181], [6.184, 6.657, 13.094], [7.388, 13.679, 0.162], [9.565, 0.788, 2.422], [10.275, 0.387, 5.759], [9.249, 4.982, 1.069], [13.301, 6.161, 9.823], [11.654, 3.907, 10.607], [2.243, 0.282, 1.506], [12.841, 12.231, 4.808], [6.356, 9.362, 13.957], [5.45, 3.479, 12.482], [13.799, 6.452, 13.332], [10.207, 12.654, 5.63], [12.314, 13.474, 12.048], [4.885, 5.222, 1.299], [10.1, 11.162, 14.19], [1.725, 3.431, 13.963], [14.201, 14.732, 10.3], [8.17, 10.424, 12.136], [7.488, 13.106, 8.576], [9.312, 1.745, 11.016], [9.862, 15.084, 14.816], [3.472, 13.637, 9.643], [11.558, 2.634, 2.205], [5.46, 11.816, 1.797], [13.623, 1.035, 3.434], [1.91, 12.224, 11.514], [2.013, 7.219, 14.327], [14.628, 9.557, 9.24], [4.317, 11.709, 6.142], [7.052, 7.427, 2.946]]}}, "run_times": ["melt and quench on a learned NEP in LAMMPS, and an anneal on PET-MAD-S 1.6, 6 runs (100 atoms): 621 to 1,002 s each on 4 vCPUs (AMD EPYC, Intel Xeon).", "r²SCAN+rVV10 relaxation in VASP, 6 runs (100 atoms): 1,575 to 3,279 s each on 16 vCPUs (AMD EPYC, Intel Xeon).", "r²SCAN response to a field in VASP, with no result, 3 runs: 98 to 8,413 s each on 16 vCPUs (AMD EPYC).", "r²SCAN+rVV10 elastic constants in VASP, 5 runs (100 atoms): 1,364 to 2,137 s each on 16 vCPUs (AMD EPYC, Intel Xeon).", "HSE06 levels in VASP, 4 runs (100 atoms): 220 to 251 s each on 16 vCPUs (AMD EPYC, Intel Xeon).", "r²SCAN optical spectrum in VASP, 4 runs (100 atoms): 905 to 1,068 s each on 16 vCPUs (AMD EPYC, Intel Xeon).", "r²SCAN response to a field in VASP (100 atoms): 3,848 s on 16 vCPUs (AMD EPYC).", "r²SCAN+rVV10 force constants in VASP (100 atoms): 844 s on 16 vCPUs (AMD EPYC).", "r²SCAN+rVV10 elastic constants in VASP, with no result: 348 s on 16 vCPUs (AMD EPYC)."]}